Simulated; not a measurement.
{"material": "amorphous SiO₂/largely crystalline HfO₂ with an oxide layer of 75% Gd and 25% Be", "family": "dipole layers between amorphous silica and largely crystalline hafnia", "design": {"dopant": "Be", "codopant": "Gd", "share": 75}, "added_cations_1e14_per_cm2": {"Be": 1.81, "Gd": 5.44}, "method": "Learned potentials made this structure. NEP89 quenched the two films, and PET-MAD relaxed them, and then, with every mass set to 25 u, melted the middle of the stack at 5000 K, held it at 3200 K for 4.5 ps, cooled it to 1400 K in 9 ps and then to 100 K, and relaxed it. r²SCAN in VASP at 420 eV (PAW, Γ point, dipole correction) then relaxed it for up to 12 steps, towards 0.12 eV/Å. Atoms tagged 0 stayed where the potentials put them, and those tagged 2 moved as one body. A threshold shift is the vacuum step of a blank, which is the same stack with a layer of HfO₂, less this stack's. The learned potential is poor for open 4f shells, so it melted Y in place of Gd, and only the DFT relaxation tells the two apart. There Gd is trivalent, with its 4f electrons held in the core, so their levels are left out of the gap. Our DFT code has no PAW file of Eu, Gd or Yb with 4f in the core, so VASP calculated these cells. The undoped ones are our DFT code's.", "check_against_measurements": "This method missed its check: for six elements, differences between mean shifts were 0.32 V off, where 0.25 was allowed and predicting no change gives 0.44. That supports a large change's direction, and not its size. The other quantities are unchecked. No measured shift was compared for Be. Measured with Gd alone, in other stacks: about −0.35 V from a cap of unknown dose, though +0.11 V without the gate's silicon overlayer (Caraveo-Frescas et al., Applied Physics Letters, 2012).", "limits": "There is no silicon channel, gate metal or fixed charge, and the layer was put at the interface by hand. The potentials have no explicit long-range electrostatics. PET-MAD's energies favour large dipoles more than r²SCAN's do, so it probably exaggerates differences between layers. The slab's free faces can set its gap. The melt's height is fixed by an assumed volume for each oxide, which the added thickness mostly repeats.", "note": "This is one small glass. Its step scatters from glass to glass by 0.6 to 1.2 V, depending on the layer, so only the mean of many is a prediction. A state's shares are of its weight inside VASP's PAW spheres, and another division would give other shares.", "zero_of_the_shifts": "The blank only adds HfO₂ to HfO₂, which should shift nothing, yet its vacuum step lies 0.26 ± 0.05 V from that of the stack with no layer, for an unknown cause. So the zero of these shifts is unsure by about that much, and those from the blank were mostly more negative than the measured ones.", "threshold_shift_of_all_cells_V": {"mean": -0.339, "standard_error": 0.062, "cells": 125, "mean_from_the_stack_with_no_layer": -0.072}, "r2SCAN": {"vacuum_step_hafnia_less_silica_eV": -1.109, "slab_gap_eV": 4.485, "highest_filled_state_shares": {"Si": 0.0, "O": 0.95, "Hf": 0.05, "Gd": 0.0, "Be": 0.0}, "lowest_empty_state_shares": {"Si": 0.02, "O": 0.18, "Hf": 0.15, "Gd": 0.64, "Be": 0.0}, "threshold_shift_V": -0.417, "largest_force_left_eV_per_angstrom": 0.167, "dopants": {"Be": {"effective_coordination_number": 3.57, "oxygen_bond_angstrom": 1.619, "share_of_its_oxygens_on_Si": 0.62, "share_of_its_oxygens_on_Hf": 0.38}, "Gd": {"effective_coordination_number": 4.93, "oxygen_bond_angstrom": 2.263, "share_of_its_oxygens_on_Si": 0.63, "share_of_its_oxygens_on_Hf": 0.48}}, "Si_O_Si_bridges": 39, "oxygens_on_one_Si": 18, "O_O_bonds": 0}, "structure_from_the_learned_potentials": {"cell_angstrom": [10.5, 10.5, 29.0], "elements": "Si Si O O Si O Si O Si Si O O O O O O Si O O Si O O Si O O O O O Si O O O O Si O O Si Si O O Si O Si Si O O Si Si O O O O O O Si O O O O O O O Si O O Si O Si Si O O Si O O O Hf Hf O Hf Hf O Hf Hf O O O O O O Hf O O O O O O O O O Hf Hf O O O Hf Hf O O O Hf O O O O Hf O Hf O O Hf Hf O Hf Hf Hf Hf O O O O O Hf O Hf O O O O O Hf O O O Hf O O O O O Gd Gd Gd O Be O Gd O Be Gd O Gd O O", "tags": "1010111100011110001000011011000000011001111000111010100111000110000100011122122211121221221112212221211211121222212111221211212111222211212111221111111111111111111", "positions_angstrom": [[0.836, 2.503, 12.17], [3.743, 7.962, 6.247], [0.752, 7.441, 15.639], [6.683, 7.696, 8.142], [9.734, 6.804, 15.907], [1.245, 7.738, 9.623], [4.519, 9.84, 12.247], [2.705, 5.609, 9.268], [7.82, 4.75, 7.3], [2.595, 2.684, 7.576], [5.491, 1.182, 6.413], [2.362, 2.932, 11.8], [6.919, 4.977, 15.995], [5.619, 6.976, 13.271], [5.454, 10.103, 10.909], [7.615, 5.301, 8.818], [2.109, 6.927, 8.556], [10.08, 1.79, 8.413], [6.197, 6.753, 10.586], [6.416, 6.373, 9.026], [4.412, 10.348, 8.375], [3.906, 3.559, 7.896], [4.159, 0.345, 6.839], [5.329, 9.894, 13.669], [3.175, 0.254, 12.502], [9.396, 4.462, 7.137], [2.916, 1.106, 14.972], [4.097, 1.539, 10.428], [6.806, 7.455, 6.53], [1.114, 6.364, 7.424], [6.284, 1.548, 8.91], [2.072, 2.208, 9.013], [2.573, 7.153, 5.395], [4.028, 4.717, 9.017], [5.128, 5.672, 8.364], [0.276, 1.701, 10.868], [0.03, 8.802, 9.434], [6.64, 1.864, 7.344], [7.368, 5.939, 6.275], [0.84, 1.285, 13.285], [3.958, 7.138, 13.073], [10.116, 2.445, 16.217], [2.01, 8.339, 15.17], [9.496, 8.738, 6.602], [3.752, 9.564, 5.947], [1.523, 3.654, 6.903], [2.151, 0.442, 13.747], [0.712, 1.275, 9.401], [4.26, 3.978, 10.412], [0.493, 5.216, 5.207], [7.531, 5.417, 12.422], [6.892, 3.44, 7.067], [10.458, 3.721, 12.644], [9.544, 8.254, 8.163], [1.056, 6.641, 5.832], [9.916, 5.177, 15.821], [0.866, 10.204, 9.12], [1.404, 9.431, 14.042], [3.296, 7.754, 7.811], [2.926, 1.389, 6.686], [8.011, 1.134, 6.947], [2.634, 9.184, 16.368], [6.576, 3.529, 15.328], [10.473, 7.84, 5.65], [5.292, 7.533, 5.914], [9.605, 1.288, 6.919], [10.063, 10.273, 6.537], [5.108, 0.63, 9.648], [0.107, 3.94, 6.199], [7.954, 8.522, 6.06], [10.096, 2.412, 5.81], [6.842, 6.805, 12.078], [3.326, 2.253, 19.853], [8.332, 0.597, 17.681], [1.989, 3.963, 21.976], [8.708, 0.462, 23.358], [7.062, 2.248, 18.476], [4.707, 7.468, 21.782], [3.462, 0.464, 23.367], [6.123, 2.214, 22.257], [3.255, 0.486, 17.966], [2.008, 9.179, 18.4], [8.592, 1.362, 15.731], [9.959, 3.967, 21.772], [0.548, 2.241, 20.018], [9.958, 0.465, 21.776], [4.758, 2.218, 23.734], [8.77, 7.155, 17.185], [4.708, 0.468, 21.78], [0.875, 5.714, 22.258], [0.499, 4.197, 18.06], [6.63, 2.158, 16.321], [8.568, 2.142, 19.823], [9.956, 7.466, 21.772], [1.988, 7.466, 21.977], [5.798, 0.549, 18.239], [10.006, 2.217, 23.732], [7.566, 9.215, 23.781], [7.565, 5.71, 23.786], [6.966, 9.318, 18.246], [6.122, 9.214, 22.26], [0.646, 0.266, 18.122], [5.848, 2.223, 20.147], [2.315, 2.215, 23.793], [9.81, 7.451, 19.629], [9.807, 0.429, 19.568], [3.329, 5.714, 20.116], [2.316, 9.215, 23.792], [0.593, 9.219, 20.149], [3.46, 7.465, 23.369], [7.237, 0.464, 21.966], [4.708, 3.972, 21.782], [1.988, 0.465, 21.979], [3.262, 7.326, 18.169], [0.875, 2.214, 22.261], [5.89, 9.208, 20.04], [7.163, 5.59, 18.037], [5.867, 5.708, 20.066], [10.007, 9.211, 23.732], [8.711, 7.461, 23.358], [9.719, 3.943, 19.652], [7.564, 2.212, 23.781], [4.392, 0.541, 19.724], [4.635, 7.403, 19.666], [0.874, 9.214, 22.26], [2.011, 5.754, 18.62], [7.238, 3.965, 21.967], [0.588, 5.676, 20.156], [8.589, 5.784, 19.54], [3.364, 9.236, 19.876], [7.234, 7.462, 21.974], [3.46, 3.964, 23.368], [10.006, 5.712, 23.729], [8.711, 3.962, 23.357], [6.181, 7.404, 18.18], [8.612, 10.251, 14.482], [4.757, 5.715, 23.744], [9.004, 7.233, 14.485], [2.314, 5.715, 23.788], [4.448, 3.991, 19.681], [3.366, 5.748, 12.638], [8.643, 9.13, 19.401], [4.759, 9.217, 23.738], [6.12, 5.712, 22.265], [8.499, 3.82, 17.891], [0.756, 7.463, 18.274], [5.282, 3.486, 14.404], [5.923, 3.955, 18.251], [3.116, 4.15, 18.068], [1.829, 2.254, 18.163], [9.684, 9.017, 12.95], [6.908, 8.602, 14.495], [3.854, 8.352, 12.019], [9.911, 3.909, 16.852], [6.256, 9.386, 16.339], [4.2, 3.874, 12.608], [3.25, 7.555, 14.485], [3.167, 2.669, 10.425], [4.493, 0.213, 16.149], [7.702, 8.141, 12.403], [9.029, 4.751, 13.77], [9.85, 8.992, 10.86], [7.942, 2.997, 14.504]]}, "structure_after_r2SCAN": {"cell_angstrom": [10.5, 10.5, 29.0], "elements": "Si Si O O Si O Si O Si Si O O O O O O Si O O Si O O Si O O O O O Si O O O O Si O O Si Si O O Si O Si Si O O Si Si O O O O O O Si O O O O O O O Si O O Si O Si Si O O Si O O O Hf Hf O Hf Hf O Hf Hf O O O O O O Hf O O O O O O O O O Hf Hf O O O Hf Hf O O O Hf O O O O Hf O Hf O O Hf Hf O Hf Hf Hf Hf O O O O O Hf O Hf O O O O O Hf O O O Hf O O O O O Gd Gd Gd O Be O Gd O Be Gd O Gd O O", "tags": "1010111100011110001000011011000000011001111000111010100111000110000100011122122211121221221112212221211211121222212111221211212111222211212111221111111111111111111", "positions_angstrom": [[0.915, 2.284, 12.193], [3.743, 7.962, 6.247], [0.927, 7.174, 15.531], [6.683, 7.696, 8.142], [9.927, 6.554, 15.873], [1.249, 7.741, 9.625], [4.661, 9.602, 12.205], [2.708, 5.613, 9.268], [7.82, 4.75, 7.3], [2.595, 2.684, 7.576], [5.491, 1.182, 6.413], [2.417, 2.739, 11.795], [7.099, 4.654, 15.915], [5.818, 6.794, 13.268], [5.522, 9.993, 10.849], [7.615, 5.301, 8.818], [2.109, 6.927, 8.556], [10.08, 1.79, 8.413], [6.236, 6.7, 10.59], [6.416, 6.373, 9.026], [4.412, 10.348, 8.375], [3.906, 3.559, 7.896], [4.159, 0.345, 6.839], [5.503, 9.676, 13.61], [3.312, 0.002, 12.454], [9.396, 4.462, 7.137], [3.036, 0.885, 14.923], [4.188, 1.51, 10.492], [6.806, 7.455, 6.53], [1.114, 6.364, 7.424], [6.284, 1.548, 8.91], [2.072, 2.208, 9.013], [2.573, 7.153, 5.395], [4.028, 4.717, 9.017], [5.128, 5.672, 8.364], [0.29, 1.589, 10.861], [0.048, 8.818, 9.4], [6.64, 1.864, 7.344], [7.368, 5.939, 6.275], [0.955, 0.982, 13.216], [4.163, 6.854, 13.03], [10.37, 2.169, 16.169], [2.195, 8.068, 15.097], [9.496, 8.738, 6.602], [3.752, 9.564, 5.947], [1.523, 3.654, 6.903], [2.294, 0.19, 13.703], [0.72, 1.241, 9.378], [4.245, 3.916, 10.368], [0.493, 5.216, 5.207], [7.554, 5.119, 12.292], [6.892, 3.44, 7.067], [10.56, 3.475, 12.756], [9.544, 8.254, 8.163], [1.056, 6.641, 5.832], [10.077, 4.93, 15.79], [0.916, 10.188, 9.024], [1.598, 9.164, 13.976], [3.296, 7.754, 7.811], [2.926, 1.389, 6.686], [8.011, 1.134, 6.947], [2.822, 8.914, 16.28], [6.74, 3.184, 15.31], [10.473, 7.84, 5.65], [5.292, 7.533, 5.914], [9.605, 1.288, 6.919], [10.063, 10.273, 6.537], [5.147, 0.582, 9.653], [0.107, 3.94, 6.199], [7.954, 8.522, 6.06], [10.096, 2.412, 5.81], [6.977, 6.578, 12.028], [3.547, 1.965, 19.691], [8.574, 0.307, 17.606], [2.221, 3.664, 21.833], [8.941, 0.163, 23.215], [7.302, 1.946, 18.424], [4.939, 7.169, 21.639], [3.694, 0.165, 23.224], [6.355, 1.915, 22.114], [3.505, 0.189, 17.85], [2.249, 8.886, 18.285], [8.836, 1.103, 15.69], [10.192, 3.667, 21.629], [0.779, 1.942, 19.857], [10.19, 0.166, 21.632], [4.99, 1.919, 23.591], [9.0, 6.947, 17.166], [4.94, 0.169, 21.637], [1.108, 5.415, 22.114], [0.72, 3.946, 17.952], [6.837, 1.817, 16.294], [8.805, 1.84, 19.743], [10.189, 7.166, 21.63], [2.22, 7.167, 21.834], [6.062, 0.258, 18.195], [10.238, 1.918, 23.589], [7.798, 8.916, 23.638], [7.798, 5.411, 23.644], [7.201, 9.018, 18.18], [6.355, 8.915, 22.116], [0.869, -0.064, 17.995], [6.06, 1.937, 20.046], [2.547, 1.916, 23.65], [10.041, 7.159, 19.49], [10.05, 0.13, 19.448], [3.574, 5.422, 19.985], [2.548, 8.916, 23.649], [0.836, 8.918, 20.017], [3.692, 7.166, 23.226], [7.47, 0.165, 21.823], [4.94, 3.673, 21.639], [2.22, 0.166, 21.836], [3.493, 7.036, 18.053], [1.107, 1.915, 22.118], [6.131, 8.889, 19.935], [7.358, 5.281, 18.006], [6.112, 5.409, 19.922], [10.239, 8.912, 23.589], [8.944, 7.162, 23.216], [9.964, 3.644, 19.537], [7.797, 1.913, 23.638], [4.605, 0.264, 19.607], [4.859, 7.115, 19.537], [1.106, 8.915, 22.118], [2.25, 5.466, 18.502], [7.47, 3.665, 21.824], [0.829, 5.389, 20.032], [8.831, 5.482, 19.431], [3.615, 8.942, 19.744], [7.467, 7.163, 21.831], [3.692, 3.665, 23.225], [10.239, 5.413, 23.586], [8.943, 3.663, 23.214], [6.413, 7.107, 18.08], [8.799, 10.012, 14.444], [4.99, 5.416, 23.601], [9.143, 6.971, 14.474], [2.547, 5.416, 23.645], [4.651, 3.684, 19.551], [3.688, 5.415, 12.614], [8.882, 8.842, 19.311], [4.992, 8.918, 23.595], [6.353, 5.413, 22.122], [8.711, 3.515, 17.81], [0.997, 7.167, 18.151], [5.412, 3.034, 14.442], [6.149, 3.636, 18.163], [3.356, 3.884, 17.929], [2.02, 1.956, 17.926], [9.885, 8.846, 12.897], [7.112, 8.328, 14.476], [4.039, 8.092, 11.987], [10.128, 3.648, 16.774], [6.417, 9.115, 16.305], [4.4, 3.458, 12.562], [3.399, 7.246, 14.411], [3.18, 2.593, 10.379], [4.793, 0.104, 16.038], [7.942, 7.837, 12.344], [9.057, 4.546, 13.75], [9.868, 9.077, 10.803], [8.106, 2.679, 14.47]]}, "run_times": ["melt and quench of 2 cells with the learned potential PET-MAD, 64 runs (163 atoms): 2,070 to 7,181 s each on 4 vCPUs (AMD EPYC, Intel Xeon).", "r²SCAN relaxation in VASP, 127 runs (163 atoms): 736 to 7,932 s each on 16 vCPUs (AMD EPYC, Intel Xeon).", "HSE06 single point in VASP, 4 runs (163 atoms): 1,262 to 3,246 s each on 16 vCPUs (AMD EPYC)."]}